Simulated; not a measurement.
{"formula": "Tl2OsCl6", "space_group": "I4/mmm", "property": "Mössbauer parameters", "of": {"nucleus": "189Os"}, "method": {"name": "r²SCAN+rVV10", "program": "dft", "known_error": "These runs use the DFT code's usual PAW data, as the ground state did."}, "notes": ["The parameters are for atoms at rest. Velocities are for the γ ray of 36.2 keV. The coupling is eQVzz, for the ground level's tabulated quadrupole moment Q of +860 mb (Stone, IAEA, INDC(NDS)-0833, 2021).", "The hyperfine field rests on the calculated magnetic order, leaves out its orbital and dipolar parts, which can be as large, and isn't given as a value. It has hardly been tested at this nucleus, and may be several times off.", "The isomer shift is against a source of ¹⁸⁹Ir, from the density at the nucleus by a straight line that is fitted to the measured shifts of 5 sites. So few sites, none of them in an alloy, make the known error itself unsure, and three of them are complex ions, which we calculated in salts of our own choice. We haven't compared this nucleus's calculated couplings with measured ones.", "Spin–orbit coupling is left out, which can move the gradients at and beside Tl and Os. In our tests it moved some heavy elements' by next to nothing, and Bi's in Bi₂Se₃ by over half.", "The gradients are those of the magnetic state, whose order, uneven filling of the orbitals or slight distortion can give a site a gradient or an asymmetry that the structure's symmetry forbids.", "The gradient at Os depends on how its open d shell is filled, which spin–orbit coupling, left out here, can change. In our tests on four salts of Fe with nearly degenerate d orbitals, the splittings were mostly 1.6 to 3 times too large.", "The remaining notes are on the crystal's structure and ground state.", "Without a U, the gap in r²SCAN+rVV10 of a compound with moments on an open d shell can be several times too narrow.", "With spin–orbit coupling a gap in r²SCAN+rVV10 is usually too narrow, so it needn't be nearer the real one than the gap without.", "The magnetic orders were compared without spin–orbit coupling, which is strong on Os, and can change which is lowest.", "r²SCAN+rVV10 can choose the wrong magnetic order, or give one to a crystal that really has none."], "caution": "The crystal's structure or ground state is in some doubt; see the notes after the results.", "values": {"sites": {"Os": {"isomer_shift_mm_per_s": 0.92, "quadrupole_coupling_mm_per_s": 23.54, "Vzz_1e21_V_per_m2": 33.1, "asymmetry": 0, "Vzz_axis": "along c (towards a neighbouring Cl)", "contact_hyperfine_field_T": null}}}, "structure": {"cell": {"a": 7.013, "c": 9.247}, "sites": [["Tl", "4d", 0, 0.5, 0.25], ["Os", "2a", 0, 0, 0], ["Cl", "4e", 0, 0, 0.2488], ["Cl", "8h", 0.2369, 0.2369, 0]], "relaxed_in": "r²SCAN+rVV10", "starting_structure": "a calculated one, made by putting other elements into a structure from the Materials Project or the Crystallography Open Database and relaxing it with the learned potential PET-OMat"}, "ground_state": {"method": "r²SCAN+rVV10", "program": "dft", "energy_above_hull_meV_per_atom": 0, "magnetic_order": "antiferromagnetic", "kind_of_order_is_decided_in_this_method": false}, "notes_on_the_results": {"notes": ["At Os the calculation gives a contact hyperfine field of size 55.1 T.", "By Löwdin's projections in the DFT code, Os's d orbitals hold 6.38 electrons, and dxy + dx²−y² − (dxz + dyz)/2 − dz² is +0.63, with z along the axis of Vzz. These counts move charge from anions to cations, so they compare only between sites with like neighbours, and to about 0.03 electron. A positive imbalance makes Vzz more positive, but uneven p orbitals, which aren't counted, often outweigh it.", "The remaining notes are on the crystal's structure and ground state.", "The crystal's relaxation began in space group Fm-3m with 9 atoms in the primitive cell, and didn't keep that symmetry.", "The magnetic order is undecided, since the states that were compared may fill their orbitals differently.", "Against the structure on which the magnetic orders were first compared, the lowest one's relaxation strains the crystal by up to 4.3% and shifts atoms by up to 0.08 Å."]}, "run_times": {"this_property": ["r²SCAN+rVV10 single point with electric field gradients (18 atoms, 96 k-points, spin-polarised): 63 s on 4 vCPUs (Intel Xeon).", "r²SCAN+rVV10 single point (18 atoms, 96 k-points, spin-polarised): 19 s on 16 vCPUs (AMD EPYC).", "Together these used 9.3 vCPU-minutes."]}}